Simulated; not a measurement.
{"formula": "Y2CuAuAl6", "space_group": "P4mm", "property": "phonon-limited electrical resistivity", "method": {"name": "Harmonic phonons and their coupling to the electrons by linear response in r²SCAN, without spin–orbit coupling, and then the Boltzmann equation, whose result our own script scales to the converged plasma energy", "program": "dft", "known_error": "In our tests it gave 0.35 to 1.6 times the measured resistivities of 37 compounds, and typically 0.85 times."}, "notes": ["Cu and Au are ordered here on sites with like surroundings, over which a real sample may mix them at random. The resistivity is the ordered model's. Scattering by disorder is left out, and can far outweigh the phonons', so the disordered alloy's may be many times higher.", "The mesh of phonons stands for a supercell 12 Å wide. The electrons' smearing of 0.4 eV, with which the phonons were calculated, can hide a weak charge-density wave. For the sums over the Fermi surface, the phonons and their coupling were interpolated onto a much denser mesh.", "The resistivity that is given without an axis is the inverse of the conductivity's mean over directions, the mean free path is a mean too, and the plasma energy a root mean square.", "Spin–orbit coupling is left out, which may matter with Au.", "In our tests on 20 superconductors, λ in r²SCAN was typically 1.5 times the value inferred from experiment."], "caution": "Some of these results are doubtful; see the notes after them.", "values": {"resistivity_300K_microohm_cm": 16, "resistivity_by_axis_300K_microohm_cm": {"a": 13, "c": 27}, "resistivity_rise_300K_percent_per_K": 0.37, "resistivity_77K_microohm_cm": 2.4, "resistivity_of_8nm_wire_along_best_of_three_axes_300K_microohm_cm": 38, "current_weighted_mean_free_path_300K_nm": 14, "drude_lifetime_300K_fs": 17, "electronic_thermal_conductivity_by_wiedemann_franz_300K_W_per_m_K": 47, "plasma_energy_eV": 4.3, "plasma_energy_by_axis_eV": {"a": 4.7, "c": 3.4}, "root_mean_square_fermi_speed_1e6_m_per_s": 0.74, "states_of_both_spins_at_fermi_level_per_eV_per_atom": 0.24, "electron_phonon_coupling_lambda": 0.25, "transport_electron_phonon_coupling": 0.26, "phonon_energy_below_which_half_of_the_transport_coupling_lies_meV": 15, "phonon_energy_below_which_half_of_the_resistivity_at_77K_lies_meV": 12}, "structure": {"cell": {"a": 4.148, "c": 10.906}, "sites": [["Y", "1a", 0, 0, 0], ["Y", "1b", 0.5, 0.5, 0.4854], ["Cu", "1a", 0, 0, 0.3635], ["Au", "1b", 0.5, 0.5, 0.8676], ["Al", "1a", 0, 0, 0.578], ["Al", "1b", 0.5, 0.5, 0.092], ["Al", "2c", 0.5, 0, 0.2456], ["Al", "2c", 0.5, 0, 0.732]], "relaxed_in": "r²SCAN", "starting_structure": "a guess, made by putting other elements into another crystal's structure, and relaxing or resizing it with learned potentials"}, "ground_state": {"method": "r²SCAN", "program": "dft", "energy_above_hull_meV_per_atom": 1, "magnetic_order": "none"}, "notes_on_the_results": {"notes": ["In μΩ cm, the resistivity is 1207 times the transport coupling, λ_tr, over the square of the plasma energy in eV, times 0.94 for how fully 300 K excites the phonons, and times 1.00 for the rest: the current favours the states that scatter least, and the bands change within kT of the Fermi level. The rise with temperature and the value at 77 K are by Ziman's formula, which at 77 K lay 10 to 80% above the full Boltzmann equation in our tests.", "The wire is a square one along a, the best of three directions at right angles, whose walls scatter every electron diffusely. Wires in other directions may differ: in our two tests on cubic metals, they gave up to 7% more in NiAl, and about twice as much in ReO₃.", "The mean free path isn't scaled to the converged plasma energy, and its convergence with the mesh for the Fermi surface wasn't checked. With an eighth of the points on the mesh for the Fermi surface, the resistivity comes out within 1%, and the wire's differs by under 1%. The full mesh's density of states is within 3% of the converged one. The phonons' own mesh wasn't refined. At q = (0, 0, 0.5), q = (0.5, 0, 0.5) and q = (0.5, 0.5, 0.5) in the reciprocal axes of the cell that is given, where a distortion would double the primitive cell, the phonons are merely interpolated, so an instability there could be missed."]}, "run_times": {"this_property": ["r²SCAN single point, 2 runs (10 atoms): 12 s (64 k-points) and 45 s (432 k-points) on 4 vCPUs (Intel Xeon).", "r²SCAN relaxation (10 atoms, 196 k-points, 2 steps): 22 s on 4 vCPUs (Intel Xeon).", "r²SCAN DFPT electron–phonon coupling with its ground state, Boltzmann resistivity and Eliashberg equations (10 atoms, 216 k-points, 8-point q-mesh, 4,096-point fine k- and q-mesh): 30 min on 60 vCPUs (Intel Xeon).", "Together these used 30 vCPU-hours."]}}